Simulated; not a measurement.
{"formula": "Y2O3", "space_group": "Ia-3", "property": "point defect", "of": {"defect": "Cl on O's site"}, "method": {"name": "r²SCAN supercell at one k-point, searched from several starting structures in PBEsol, corrected for its size, and set against HSE06's band edges, with the energies of the states that are stable or nearly so from a larger supercell of 160 atoms", "program": "VASP 6.6.1, with our DFT code for the band edges and the permittivity, and pydefect 0.10.1 for the correction", "known_error": "Twenty donors' levels were 0.15 eV from measured ones on average, but the seven deeper than 0.1 eV were 0.4 off and the worst 1.4; formation energies were 0.5 eV off for Schottky and Frenkel pairs, nearly all in halides, and a like calculation of neutral oxygen vacancies was 0.8 eV off; those tests had no larger supercell."}, "notes": ["The remaining notes are on the crystal's structure and ground state.", "The gap in r²SCAN is typically 20 to 30% too narrow, by our tests."], "caution": "Some of these results are doubtful; see the notes after them.", "structure": {"cell": {"a": 10.61}, "sites": [["Y", "8a", 0, 0, 0], ["Y", "24d", 0.2826, 0, 0.25], ["O", "48e", 0.0983, 0.1408, 0.6299]], "relaxed_in": "r²SCAN", "starting_structure": "a measured one from the Crystallography Open Database"}, "values": {"host_band_gap_eV": 5.65, "stable_charges": [1, 0], "further_charges_may_be_stable": true, "transition_levels": [{"charges": "+1/0", "above_valence_band_eV": null, "below_conduction_band_eV": null}], "formation_energy_with_fermi_level_at_valence_band_top_eV": {"+1": -2.82, "0": null, "-1": 7.48}, "formation_energy_with_fermi_level_in_mid_gap_eV": 0.01, "growth_for_these_energies": {"favours_the_defect": "most", "chemical_potentials_from_elements_at_0_K_eV": {"Cl": -3.87, "O": -6.45}, "in_equilibrium_with": ["elemental Y", "solid YOCl from the Materials Project"]}, "unpaired_electrons": {"+1": 0, "0": 1}}, "ground_state": {"method": "r²SCAN", "program": "our DFT code", "energy_above_hull_meV_per_atom": 0, "magnetic_order": "none"}, "notes_on_the_results": {"notes": ["Charges from +1 to −1 were calculated, in a supercell of 80 atoms whose images lie 10.6 Å apart. There, at one mean-value k-point, away from Γ, VASP relaxed 13 defect structures with PBEsol, and then, with r²SCAN, the best at each charge that the defect held. A relaxation stops, often at its first step in the second functional, once it is predicted to gain under 4 meV more in the first or 8 meV in the second, and that gain is counted. One that runs out of steps may have up to 50 meV left. The size correction (after Kumagai and Oba) uses a static permittivity of 12.8.", "Aligned by the mean electrostatic potential, HSE06's valence-band top lies 0.74 eV below r²SCAN's, and its conduction-band bottom 0.24 eV above r²SCAN's, whose gap is 4.67 eV with the supercell's settings. Unless it is said below, a deep level stays put while those edges move, so its depth changes by that edge's shift.", "With r²SCAN, VASP also relaxed the states that are stable or nearly so in a larger supercell, of 160 atoms whose images lie 15.0 Å apart, and corrected them likewise. That changed their energies by −0.02 eV at +1, +0.02 eV at 0, −0.01 eV at 0 with the electron trapped and +0.07 eV at −1. The results include those changes, while the structures, the relaxation that follows a capture and any other state's energy are the first cell's. Counting from the valence-band top, the first cell alone gave (+1/0) at 4.58 eV; (0/−1) unsettled at 5.63 eV. Not all of that is settled.", "It isn't known whether the defect can turn negative.", "At a charge of +1, it has 4 Y at 2.51 to 2.76 Å and 3 O at 2.86 to 3.06 Å, where O had 4 Y at 2.25 to 2.33 Å and 2 O at 2.92 Å, and lies 0.3 Å off the site. At a charge of 0 the defect has the localised electron. It is shared by two Y, which close from 3.74 to 3.53 Å and hold 32% and 17% of its orbital.", "The following capture's numbers are only for information, and aren't settled, since the energy of one of its two charges isn't. At a charge of 0 the defect can capture a hole from the valence-band top, which frees 4.59 eV. The atoms then move, by 2.7 amu^½ Å in mass-weighted distance, and give 1.13 eV to phonons, so the emission peaks at 3.46 eV. Of that relaxation, 0.28 eV is the correction for the cell's size, mostly for the ions' polarisation beyond it. The motion and its forces are only those within the cell. By the forces that set off that motion, the phonons' mean energy is 51 meV, and so the Huang–Rhys factor is 22. That makes the band 0.56 eV wide at half its height in the cold, and 0.65 eV at 300 K. The two states' parabolas cross 2.6 eV up, which is the classical barrier to capture without light. Any error in HSE06's gap passes into these energies.", "At a charge of 0 the electron is loosely trapped. In our tests such ones came out up to 1.1 eV deeper than in HSE06, so that charge's energy and levels aren't settled.", "These numbers aren't settled, and are only for information. With the Fermi level at the valence-band top, the formation energy came out at 1.77 eV at a charge of 0. A localised carrier's energy is from an orbital of the distorted cell without it, and moves with its band edge from r²SCAN to HSE06. Counted from the valence-band top, the runs put the level (+1/0) at 4.59 eV.", "Cl₂ and O₂ are taken as no richer than at 1000 K and 1 bar, and all else is at 0 K. With the Fermi level less than 2.82 eV above the valence-band top its energy is below zero, so it would form until it had pushed the Fermi level back.", "Only the nearest neighbours are listed, so longer bonds may be left out. HSE06 often makes so wide a gap too narrow, by a few tenths of an eV or, in the widest, by over 2 eV, so levels may lie further from one edge or both than is given, and one just inside the true gap may be missed. The edges' error also passes into the formation energies of charged states, and of those with a shallow or localised carrier.", "The remaining notes are on the crystal's structure and ground state.", "Only estimates put some other structures of this formula higher, so one may still be lower. They rest partly on a stored DFT result in ABINIT's r²SCAN, shifted by a fit to the scale of our DFT code's r²SCAN, and partly on structures that a learned potential relaxed, and DFT didn't."]}, "run_times": {"this_property": ["Our DFT code, r²SCAN single point (40 atoms, 3×3×3 k-mesh): 11 s on 4 vCPUs (Intel Xeon 6975P-C).", "Our DFT code, HSE06 single point with band energies (40 atoms, 2×2×2 k-mesh, bands at 2 k-points): 1.7 min on 16 vCPUs (AMD EPYC).", "Our DFT code, r²SCAN single point with band energies (40 atoms, 32 k-points, bands at 4 k-points): 79 s on 4 vCPUs (AMD EPYC 7R43).", "Our DFT code, r²SCAN DFPT Γ-point phonons, permittivity and Born charges with their ground state (40 atoms, 3×3×3 k-mesh, further k-points of its own for the field's response): 6 s on one H100 GPU.", "pydefect, finite-size charge corrections, 22 runs: 2 to 3 s each on 4 vCPUs, summing to 53 s.", "Its runs, timed or not, include those on the perfect crystal, and any on an element, but not those behind its hull of competing phases."]}}